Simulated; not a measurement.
{"formula": "RbAg2InBr6", "space_group": "R3", "property": "relaxed structure and formation energy", "method": {"name": "r²SCAN+rVV10", "program": "dft"}, "notes": ["A learned potential took the relaxation's first steps, and DFT finished it. No distortion of lower symmetry was looked for, except any that an order of spins or orbitals brings, so the crystal may be unstable against one.", "The hull is built from a list of measured and predicted phases of these elements, in the same method. Most of those were relaxed by a learned potential and then loosely by DFT, which in a few left the potential's cell as it was.", "In our tests the cohesive energies of 22 transition metals missed by 0.4 eV per atom on average, and a compound carries its elements' errors in proportion.", "A label such as Ag1 counts that element's sites, in the structure's order.", "The formation energy is relative to bcc Rb, fcc Ag, fcc In and solid Br₂.", "Our list of phases has no other structure of this formula, so none was compared.", "r²SCAN+rVV10 puts Cu's and Ag's filled d levels too high, so such a compound's gap is typically 1 to 2 eV too narrow, and can close."], "values": {"formation_energy_eV_per_atom": -0.944, "energy_above_hull_meV_per_atom": 51, "cohesive_energy_eV_per_atom": 2.81, "band_gap_eV": 1.56, "gap_is_direct": false, "least_direct_gap_eV": 1.6, "density_g_per_cm3": 4.92, "volume_Å3_per_atom": 30.24, "magnetic_order": "none", "dimensions_of_bonding": 3, "is_polar": true, "nearest_neighbours_Å": {"In–Br": 2.69, "Ag–Br": 2.83, "Rb–Br": 3.26}, "neighbours": {"Rb": "6 Br (3 at 3.26 and 3 at 3.50 Å) [RbBr₆ octahedron, angles 78 to 109°]", "Ag1": "6 Br (3 at 2.86 and 3 at 2.87 Å) [AgBr₆ octahedron, angles 78 to 100°]", "Ag2": "6 Br (3 at 2.83 and 3 at 2.95 Å) [AgBr₆ octahedron, angles 76 to 104°]", "In": "6 Br (3 at 2.69 and 3 at 2.72 Å) [InBr₆ octahedron, angles 84 to 98°]", "Br1": "1 In at 2.72 Å, 2 Ag at 2.83 and 2.87 Å and 1 Rb at 3.50 Å", "Br2": "1 In at 2.69 Å, 2 Ag at 2.86 and 2.95 Å and 1 Rb at 3.26 Å"}, "shortest_distances_of_other_pairs_Å": {"Ag–In": 3.74, "Rb–Ag": 3.75}, "lowest_mixture_of_other_formulas": [{"formula": "Rb3In2Br9", "space_group": "P6_3/mmc", "share_of_atoms": 0.467, "formation_energy_eV_per_atom": -1.471, "structure_is_from": "Alexandria"}, {"formula": "AgBr", "space_group": "Fm-3m", "share_of_atoms": 0.4, "formation_energy_eV_per_atom": -0.436, "structure_is_from": "the Materials Project"}, {"formula": "InBr3", "space_group": "C2/m", "share_of_atoms": 0.133, "formation_energy_eV_per_atom": -1.007, "structure_is_from": "the Materials Project"}], "energy_above_that_mixture_meV_per_atom": 51}, "structure": {"cell": {"a": 7.22, "c": 20.091}, "sites": [["Rb", "3a", 0, 0, 0], ["Ag", "3a", 0, 0, 0.1866], ["Ag", "3a", 0, 0, 0.713], ["In", "3a", 0, 0, 0.5269], ["Br", "9b", 0.012, 0.3214, 0.453], ["Br", "9b", 0.0937, 0.7514, 0.2769]], "relaxed_in": "r²SCAN+rVV10", "before_relaxation": {"source": "a calculated one from the Alexandria database", "space_group": "R3", "cell": {"a": 7.387, "c": 20.493}, "sites": [["Rb", "3a", 0, 0, 0], ["Ag", "3a", 0, 0, 0.1913], ["Ag", "3a", 0, 0, 0.7152], ["In", "3a", 0, 0, 0.5265], ["Br", "9b", 0.0098, 0.3207, 0.4545], ["Br", "9b", 0.0952, 0.7474, 0.2769]]}}, "notes_on_the_results": {"notes": ["Through its 6 Br, Ag1 shares edges with 3 In, and corners with 6 Ag (Ag–Br–Ag 124 to 157°). Through its 6 Br, Ag2 shares a face with 1 In, and corners with 6 Ag (Ag–Br–Ag 124 to 157°) and 3 In. Through its 6 Br, In shares a face with 1 Ag, edges with 3 Ag, and corners with 3 Ag. That count leaves out Rb.", "No moments survive from a start with parallel spins.", "The band gap is indirect, from a point near k = (0, 0.03, 0.37) to Γ. At their nearest, the two edges' k-points lie 0.12 Å⁻¹ apart. The least direct gap lies at Γ. Here k is in the reciprocal axes of the conventional cell."], "on_the_method": {"known_error": "On compounds with a large volume per atom in our tests, it missed measured formation enthalpies by 0.06 eV per atom and volumes by 1.7% on average. Its competing phases and elements may have used any of our builds. Put on one zero, their energies agreed within 0.13 meV per atom in nine of ten, but about one magnetic run in fifty ended in another state."}}, "run_times": {"relaxation_and_ground_state": ["The learned potential PET-MAD, first guess at the structure, which DFT may not use (10 atoms): 12 s on 4 vCPUs (AMD EPYC).", "r²SCAN+rVV10 single point, 2 runs (10 atoms): 14 s (5×5×5 k-mesh) and 18 s (50 k-points, spin-polarised) on 4 vCPUs (Intel Xeon).", "r²SCAN+rVV10 relaxation (10 atoms, 50 k-points, 5 steps): 8 s on 16 vCPUs (Intel Xeon).", "r²SCAN+rVV10 single point with band energies, 3 runs (10 atoms, 50 k-points): from 19 s (bands at 31 k-points) to 23 s (bands at 19 k-points) on 4 vCPUs (Intel Xeon), summing to 63 s.", "Together these used 9.3 vCPU-minutes."]}}